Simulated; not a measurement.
{"material": "amorphous Si₆₄N₁₈C₁₀H₈ at 2.535 g/cm³", "nominal_atomic_percent": {"C": 10.0, "H": 8.0, "N": 18.0, "Si": 64.0}, "how_its_cells_were_made": "Learned potentials (NEPs) cooled 6 melts of about 107 atoms (starting temperature 3400 to 3600 K) at 7.4 to 31 K/ps, at the stated density. Of several coolings of each, the amorphous one of lowest energy was annealed by the learned potential PET-MAD. The amorphous ones were 2 from NEP89 and 4 from the NEP fitted to PBEsol. VASP, in r²SCAN+rVV10 without spin, then relaxed each glass's atoms at 0 K. Springs hindered gas molecules from forming while it was hot. The density is an input. So fast a quench leaves far more dangling bonds than a real film has, and the composition may really crystallise or unmix.", "cell": "Number 4 of 6. One cell's values scatter about the glass's.", "atoms_in_the_cell": {"C": 11, "H": 9, "N": 19, "Si": 69}, "structure": {"method": "A learned potential's quench, last relaxed in r²SCAN+rVV10 by our DFT code.", "cubic_cell_side_angstrom": 11.539, "positions_angstrom": {"C": [[3.09, 7.35, 10.08], [2.64, 3.39, 5.98], [4.46, 3.75, 7.59], [3.78, 4.36, 10.37], [0.84, 5.22, 10.95], [3.86, 5.24, 7.61], [4.01, 3.05, 6.38], [1.51, 2.78, 8.85], [5.67, 9.62, 9.5], [7.89, 6.09, 3.3], [5.63, 9.05, 10.91]], "H": [[9.89, 8.07, 8.51], [4.74, 11.5, 7.86], [5.74, 9.89, 0.08], [2.4, 3.16, 4.94], [10.29, 4.87, 4.49], [10.06, 6.28, 9.61], [9.18, 7.72, 6.27], [3.88, 1.75, 9.38], [9.37, 3.99, 3.16]], "N": [[6.23, 5.65, 5.8], [7.8, 6.72, 10.78], [2.08, 2.98, 0.94], [8.12, 6.09, 8.01], [7.64, 3.63, 7.15], [6.5, 1.69, 8.54], [7.49, 8.49, 1.45], [5.64, 6.74, 9.06], [7.44, 8.72, 7.9], [9.09, 8.79, 3.68], [5.24, 6.81, 0.62], [5.4, 4.01, 1.13], [4.38, 2.34, 3.61], [6.4, 8.03, 4.25], [4.87, 5.83, 3.32], [6.56, 4.26, 9.71], [2.95, 5.49, 1.44], [6.99, 3.33, 3.16], [4.94, 8.04, 6.71]], "Si": [[10.84, 10.67, 7.28], [1.48, 0.02, 6.88], [2.26, 10.74, 8.94], [9.86, 10.38, 9.44], [9.08, 10.45, 3.15], [2.04, 1.3, 0.42], [7.71, 0.41, 0.06], [6.28, 6.26, 4.18], [9.39, 3.63, 0.69], [10.89, 5.43, 0.67], [6.3, 3.35, 8.21], [1.3, 2.38, 7.01], [5.98, 0.57, 1.65], [3.48, 6.41, 4.32], [1.34, 7.04, 10.71], [1.17, 1.12, 9.84], [0.8, 8.48, 0.93], [7.7, 7.96, 3.08], [10.68, 2.34, 2.28], [11.16, 11.52, 3.49], [1.41, 3.03, 2.58], [3.67, 11.52, 1.46], [6.67, 7.69, 0.16], [2.97, 1.24, 3.36], [0.13, 9.09, 5.65], [1.92, 5.4, 2.89], [4.67, 5.55, 1.63], [0.1, 6.81, 2.44], [9.13, 2.82, 7.73], [10.32, 9.03, 11.31], [7.08, 0.41, 7.44], [2.25, 5.19, 6.62], [5.43, 3.61, 10.95], [3.21, 8.85, 3.96], [11.52, 0.41, 1.19], [3.32, 3.1, 9.09], [4.55, 11.08, 9.29], [4.14, 8.04, 11.47], [5.77, 11.26, 5.6], [1.88, 8.36, 8.92], [7.08, 0.02, 3.67], [4.72, 6.33, 6.37], [7.77, 5.24, 6.54], [8.74, 7.67, 7.67], [8.12, 4.44, 2.49], [9.2, 5.86, 4.73], [2.42, 4.48, 0.14], [0.3, 4.19, 9.43], [7.44, 2.22, 4.42], [8.49, 9.9, 0.96], [0.06, 5.46, 7.43], [7.09, 5.9, 9.42], [2.95, 9.27, 1.6], [1.76, 10.71, 4.68], [7.47, 10.16, 8.9], [9.84, 2.03, 4.67], [10.86, 3.48, 6.29], [9.27, 0.74, 6.61], [5.8, 8.26, 8.22], [5.08, 2.0, 5.2], [5.98, 1.25, 10.2], [1.31, 7.42, 6.82], [10.42, 0.8, 10.6], [9.84, 3.0, 9.99], [10.38, 7.78, 4.22], [5.59, 2.74, 2.34], [9.55, 6.84, 10.9], [5.24, 8.97, 5.19], [4.07, 5.97, 9.33]]}}, "density": {"method": "It's an input.", "g_per_cm3": 2.54}, "pressure": {"method": "The static pressure at that density, in r²SCAN+rVV10 by our DFT code.", "known_error": "It was within 1.5 GPa of VASP's in 19 films. It depends on the quench, and isn't a prediction of a deposited film's stress.", "gpa": -0.4}, "thermal_conductivity": {"method": "Calculated by the harmonic theory of Allen and Feldman, in r²SCAN+rVV10 without spin, by our plane-wave PAW DFT code. That relaxed the cell's atoms again at its volume, to 0.003 eV/Å, and found its force constants by perturbation theory, at 500 eV and the k-point (¼, ¼, ¼). They were interpolated to 4×4×4 wavevectors. The long-ranged forces of the Born charges are left out in this cell, where the filled and empty levels at that k-point, which may be a defect's, lie within 0.5 eV, and the levels there are smeared by 0.05 eV. A mode's diffusivity sums its couplings to the others by the heat flux, and we gave that sum's delta function a Gaussian's standard deviation of 1.3 meV, which is four spacings of the lower half of the modes. The modes have Bose–Einstein statistics, and the structure is frozen at every temperature. Anharmonicity, the long free paths of sound waves, any electrons' heat and a film's interfaces are left out.", "known_error": "It failed its check, and can read far too low. For 17 films of silicon nitride, silicon and carbon at room temperature, it gave a median 0.7 of the measured value, and 0.4 to 1.0 for eight in ten. It told them apart no better than one constant does. Hydrogenated silicon came out at a third of the measured value, and a bulk diamond-like carbon at under a tenth. Three carbon films read 0.8 to 1.5 at room temperature, and 0.4 to 0.9 at 100 K.", "cautions": ["Some of these results are doubtful; see the notes after them."], "at_300_k_w_per_m_k": 0.786, "along_x_y_and_z_at_300_k_w_per_m_k": [0.698, 0.828, 0.832], "by_temperature_w_per_m_k": {"100 K": 0.403, "150 K": 0.57, "200 K": 0.675, "250 K": 0.742, "300 K": 0.786, "400 K": 0.838, "500 K": 0.865, "600 K": 0.881}, "notes_on_the_results": {"cautions": ["In this cell, halving or doubling the Gaussian changes the value at 100 K by 15%."]}}, "run_times": ["r²SCAN+rVV10 relaxation, perturbation theory and Allen–Feldman sums in our DFT code (108 atoms): 541 s on 16 vCPUs (AMD EPYC)."]}